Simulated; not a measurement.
{"formula": "Cr2Ga0.5Ge0.5C", "space_group": "P6_3/mmc", "property": "random alloy", "of": {"alloy": "Cr2Ga1-xGexC", "x": 0.5}, "method": {"name": "r²SCAN on a special quasirandom cell of 64 atoms, at 0 K and without the entropy of mixing", "program": "The DFT code, and icet 4.0 for the arrangement", "known_error": "We have no test on such alloys, and in our tests on eight alloys of two metals, the mixing energy missed the measured or fitted one by 17 meV per atom on average, and by 48 in Cu–Au."}, "notes": ["In our tests on metals, r²SCAN made strong magnets' moments 14% too large on average, and gave moments to many that have no magnetic order, which can also shift a mixing energy.", "The distances are means over each shared site's 12 nearest atoms.", "r²SCAN puts the magnetic metals Cr, Fe and Co too low in energy beside many of their compounds, so one that has been made can seem unstable, most of all where that element is among its competing phases. In our tests, the formation energies of CoSb, Co₂P, Zr₂Co, HfCo₂, FeGe, FeSi and Cr₃Si lay about 0.1 to 0.2 eV per atom above measured ones, but those of Pt's alloys with Cr or Fe (CrPt₃, FePt, FePt₃ and Fe₃Pt) lay about as far below."], "structure": {"cell": {"a": 2.985, "c": 12.234}, "sites": [["Cr", "4f", "1/3", "2/3", 0.5847], [{"Ga": 0.5, "Ge": 0.5}, "2c", "1/3", "2/3", 0.25], ["C", "2a", 0, 0, 0]], "relaxed_in": "r²SCAN", "starting_structure": "one between the relaxed Cr2GaC and Cr2GeC, both begun in the structure of Cr2GaC, which is a calculated one from the Materials Project"}, "values": {"mixing_energy_meV_per_atom": -2.1, "interaction_parameter_eV_per_shared_site": -0.034, "formation_energy_eV_per_atom": -0.076, "net_spin_moment_μB_per_atom": 0.0, "mean_sizes_of_spin_moments_in_atomic_spheres_μB": {"Cr": 1.84, "Ga": 0.08, "Ge": 0.11}, "density_g_per_cm3": 6.59, "volume_Å3_per_atom": 11.8, "volume_above_vegards_law_percent": -0.8, "mean_nearest_neighbour_distances_Å": {"Cr–Ga": 2.66, "Cr–Ge": 2.65, "Ga–Ga": 2.94, "Ga–Ge": 2.98, "Ge–Ge": 3.04}}, "ground_state": {"method": "r²SCAN", "program": "dft", "energy_above_hull_meV_per_atom": 0}, "notes_on_the_results": {"notes": ["The mixing energy takes the end members on the cell's own k-points, and would be −2.0 meV per atom with them on their usual meshes. In our tests on small cells of metals, the k-points left errors of up to 4 meV per atom in the mixing energy.", "The cell's spins were started in the antiferromagnetic order that was found for Cr2GeC. No other start was tried, so a lower state may exist, and a real alloy's spins may be disordered. The mixing energy is taken from each end member's own lowest state, which for Cr2GaC is antiferromagnetic.", "The structure is the supercell's average, in Cr2GaC's symmetry, and the atoms lie up to 0.09 Å from its sites. A learned potential took the relaxation's first steps, and DFT finished it.", "The formation energy is relative to antiferromagnetic bcc Cr, α-Ga, diamond Ge and graphite."]}, "run_times": {"this_property": ["r²SCAN single point, 17 runs (8 atoms): from 6 s (128 k-points, spin-polarised) to 20 s (1,156 k-points, spin-polarised) on 4 vCPUs (AMD EPYC), summing to 3.7 min.", "r²SCAN single point, 5 runs (16 atoms, spin-polarised, light settings): from 6 s (294 k-points) to 20 s (392 k-points) on 16 vCPUs (AMD EPYC), summing to 61 s.", "r²SCAN relaxation (8 atoms, 507 k-points, spin-polarised, 9 steps): 27 s on 4 vCPUs (Intel Xeon 6975P-C).", "r²SCAN relaxation, 6 runs (spin-polarised): from 11 s (8 atoms, 507 k-points, 5 steps) to 26 s (16 atoms, 216 k-points, 7 steps) on 16 vCPUs (AMD EPYC), summing to 92 s.", "r²SCAN relaxation, with its SCF unconverged, 2 runs (8 atoms, 507 k-points, spin-polarised): 39 to 58 s each on 16 vCPUs (AMD EPYC).", "r²SCAN relaxation, 2 runs (8 atoms, 507 k-points, spin-polarised): 70 s (5 steps) and 3.0 min (6 steps) on 16 vCPUs (AMD EPYC).", "r²SCAN single point with band energies (8 atoms, 1,156 k-points, bands at 216 k-points, spin-polarised): 17 s on 16 vCPUs (AMD EPYC).", "The learned potential PET-OMat, first guess at the structure, which DFT may not use (8 atoms): 13 s on 4 vCPUs (Intel Xeon).", "r²SCAN single point, 23 runs (8 atoms): from 5 s (676 k-points, light settings) to 2.2 min (960 k-points, spin-polarised) on 4 vCPUs, summing to 8.6 min.", "r²SCAN single point, 9 runs (spin-polarised): from 11 s (16 atoms, 392 k-points, light settings) to 6.2 min (64 atoms, 120 k-points) on 16 vCPUs (AMD EPYC), summing to 8.1 min.", "r²SCAN relaxation, 13 runs (spin-polarised): from 9 s (8 atoms, 676 k-points, 6 steps) to 7.7 min (64 atoms, 75 k-points, 5 steps) on 16 vCPUs, summing to 12 min.", "r²SCAN single point with band energies (8 atoms, 1,024 k-points, bands at 216 k-points, spin-polarised): 14 s on 16 vCPUs (AMD EPYC).", "The learned potential PET-OMat, relaxations of the shaken end members, with the choice of their supercell (64 atoms): 16 s on 4 vCPUs (Intel Xeon).", "icet and the learned potential PET-OMat, search for a special quasirandom structure, and its relaxation to start DFT from (64 atoms): 15 s on 4 vCPUs (Intel Xeon).", "Together these used 8.6 vCPU-hours.", "Its runs, timed or not, include those on its pure end members."]}}